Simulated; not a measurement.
{"formula": "V2O3(SeO4)2", "space_group": "C2/c", "property": "point defect", "of": {"defect": "Dy on V's site"}, "method": {"name": "r²SCAN supercell at one k-point, searched from several starting structures in PBEsol, relaxed in VASP, given its energies by single points in our DFT code, corrected for its size, and set against HSE06's band edges, with the 4f electrons of Dy held in the core, as many as Dy³⁺ has", "program": "VASP 6.6.1 for the supercells' structures, with our DFT code for their energies, our DFT code for the band edges and the permittivity, and pydefect 0.10.1 for the correction", "known_error": "This sort of defect wasn't checked systematically, but donors' levels deeper than 0.1 eV were 0.4 eV from measured ones on average, and anion vacancies' 0.6 eV; any level at which the 4f shell of Dy gains or loses an electron is missing, and so is any charge that needs one; formation energies were 0.5 eV off for Schottky and Frenkel pairs, nearly all in halides, and a like calculation of neutral oxygen vacancies was 0.8 eV off. All those tests but the oxygen vacancies' had VASP's energies for the supercells, and not our DFT code's. The cells weren't relaxed again in our DFT code, which would usually change the energies only slightly."}, "notes": ["Charges from +2 to −2 were calculated, in a supercell of 90 atoms whose images lie 9.8 Å apart. There, at one mean-value k-point, away from Γ, VASP relaxed 16 defect structures with PBEsol, and then, with r²SCAN, the best at each charge that the defect held. A relaxation stops, often at its first step in the second functional, once it is predicted to gain under 4 meV more in the first or 8 meV in the second, and that gain is counted. One that runs out of steps may have up to 50 meV left. The size correction (after Kumagai and Oba) uses a static permittivity of 7.6 to 17.9 by axis.", "The 4f electrons of Dy are held in the core, so any band edge, level or trapping that they would bring is left out.", "The remaining notes are on the crystal's structure and ground state.", "In our tests on thirteen oxides of pentavalent V, the gap in r²SCAN was from 13% narrower than the measured one to 30% wider, and more often wider."], "caution": "Some of these results are doubtful; see the notes after them.", "values": {"host_band_gap_eV": 3.74, "stable_charges": null, "transition_levels": [{"charges": "+2/+1", "above_valence_band_eV": 0.34, "below_conduction_band_eV": 3.4}, {"charges": "+1/0", "above_valence_band_eV": null, "below_conduction_band_eV": null}, {"charges": "0/-2", "above_valence_band_eV": null, "below_conduction_band_eV": null}], "formation_energy_with_fermi_level_at_valence_band_top_eV": {"+2": -0.14, "+1": 0.2, "0": null, "-1": 5.86, "-2": 7.72}, "formation_energy_with_fermi_level_in_mid_gap_eV": null, "growth_for_these_energies": {"chemical_potentials_from_elements_at_0_K_eV": {"Dy": -11.34, "V": -8.63}, "in_equilibrium_with": ["the phases into which the crystal would decompose, in its place", "solid V₂O₃(SeO₃)₂ from the Materials Project", "solid V₂O₅ from the Materials Project", "solid Dy₂(SeO₄)₃ from the Materials Project"]}, "unpaired_electrons_outside_4f_shells": {"+2": 0, "+1": 1, "0": 0, "-2": 0}}, "structure": {"cell": {"a": 15.398, "b": 5.567, "c": 9.815, "beta": 111.54}, "sites": [["V", "8f", 0.1214, 0.0863, 0.2933], ["Se", "8f", 0.1467, 0.3647, 0.5995], ["O", "4e", 0, 0.1123, 0.25], ["O", "8f", 0.0909, 0.4059, 0.1254], ["O", "8f", 0.0956, 0.1095, 0.6181], ["O", "8f", 0.1474, 0.3634, 0.4306], ["O", "8f", 0.1514, 0.1157, 0.9113], ["O", "8f", 0.2445, 0.151, 0.2805]], "relaxed_in": "r²SCAN", "starting_structure": "a calculated one from the Materials Project"}, "ground_state": {"method": "r²SCAN", "program": "our DFT code", "energy_above_hull_meV_per_atom": 28, "magnetic_order": "none"}, "notes_on_the_results": {"notes": ["Aligned by the mean electrostatic potential, HSE06's valence-band top lies 0.77 eV below r²SCAN's, and its conduction-band bottom 0.55 eV above r²SCAN's, whose gap is 2.41 eV with the supercell's settings. Unless it is said below, a deep level stays put while those edges move, so its depth changes by that edge's shift.", "The formation energies and levels are from single points in our DFT code with r²SCAN, at the same k-point, on the structures that VASP relaxed: the perfect cell's and the defect's at charges of +2, +1, 0, −1 and −2. The elements' energies are our DFT code's too, as the chemical potentials are. The structures, the spins, the orbitals that decide which states count and the relaxation that follows a capture are VASP's. So are r²SCAN's own gap and band edges above, and the energy by which the perfect crystal traps a carrier, which therefore compares only roughly with the energies here. Our DFT code holds the 4f electrons of Dy in the core too, with an f projector that was set by agreement with VASP.", "At a charge of −2, it has 5 O at 2.11 to 2.26 Å, where V had 5 O at 1.56 to 1.99 Å, and lies 0.5 Å off the site, and one O atom has moved 1.0 Å away from the defect's site. At a charge of +1, with one unpaired electron and 88% of the atoms' spin on two O, it has 6 O at 2.10 to 2.35 Å, where V had 6 O at 1.56 to 2.35 Å, and lies 0.6 Å off the site, and one O atom has moved 1.5 Å off its site, and two O have formed a bond of 1.34 Å. At a charge of +2, it has 6 O at 2.09 to 2.49 Å, where V had 6 O at 1.56 to 2.35 Å, and lies 1.0 Å off the site, and one O atom has moved 1.8 Å off its site, and two O have formed a bond of 1.39 Å.", "By these energies the crystal can't form from O₂ at 1000 K and 1 bar (−1.10 eV for O), so, of the growths that its competing phases allow, the one that needs the least of that gas is taken, whether or not it is the best. These energies put the crystal 24 meV per atom above its competing phases of other formulas, which is within the functional's error, so it is taken as level with them, which narrows the chemical potentials' range or fixes them.", "The following capture's numbers are only for information, and aren't settled, since the energy of one of its two charges isn't. At a charge of 0 the defect can capture a hole from the valence-band top, which frees 2.81 eV. The atoms then move, by 4.6 amu^½ Å in mass-weighted distance, and give 1.20 eV to phonons, so the emission peaks at 1.61 eV. Of that relaxation, 0.28 eV is the correction for the cell's size, mostly for the ions' polarisation beyond it. The motion and its forces are only those within the cell. By the forces that set off that motion, the phonons' mean energy is 74 meV, and so the Huang–Rhys factor is 16. That makes the band 0.70 eV wide at half its height in the cold, and 0.74 eV at 300 K. The two states' parabolas cross 0.54 eV up, which is the classical barrier to capture without light. Any error in HSE06's gap passes into these energies. This capture is at the level (+1/0), 2.81 eV above the valence-band top and 0.93 eV below the conduction-band bottom. That isn't among the levels above, since the state at a charge of 0 misses being stable by 0.30 eV where it comes nearest. In that state, it has 6 O at 2.14 to 2.25 Å, where V had 6 O at 1.56 to 2.35 Å, and lies 0.5 Å off the site, and one O atom has moved 1.6 Å off its site, and two O have formed a bond of 1.44 Å.", "The closed shell at a charge of 0 came out unstable beside a stable open one, from whose structure it wasn't started. So a lower form or spin of it may have been missed, and its energy and levels aren't settled. That charge may be the lowest in mid-gap, so the energy there isn't settled.", "These numbers aren't settled, and are only for information. The charges that came out stable are +2, +1 and −2. With the Fermi level at the valence-band top, the formation energy came out at 3.01 eV at a charge of 0. Counted from the valence-band top, the runs put the level (+1/−2) at 2.51 eV. In mid-gap the formation energy came out at 2.07 eV.", "With the Fermi level less than 0.07 eV above the valence-band top its energy is below zero, so it would form until it had pushed the Fermi level back.", "The level (+2/+1) lies inside r²SCAN's own valence band, and would leave the gap if it moved with that edge to HSE06's. By this method, the last hole at a charge of +2 is bound hardly more deeply, if at all, than one that traps itself in the perfect crystal, which gains 0.67 eV with its self-interaction avoided. So it may belong or pass to the host, and that charge may not be stable. This Dy has no valence electron left to give once the defect's charge is −2, so at +2 the further holes are on the host's atoms. Only the nearest neighbours are listed, so longer bonds may be left out. In such a compound of V, HSE06's gap may be too wide as well as too narrow, and the levels' depths err with it. The edges' error also passes into the formation energies of charged states, and of those with a shallow or localised carrier."]}, "run_times": {"this_property": ["Our DFT code, r²SCAN single point, 2 runs: 16 s (30 atoms, 30 k-points) and 41 s (90 atoms, 1 k-point) on 4 vCPUs (Intel Xeon).", "Our DFT code, r²SCAN single point, 5 runs (90 atoms, 1 k-point): from 8 s (charged cell) to 18 s (spin-polarised, charged cell) on 16 vCPUs (Intel Xeon), summing to 62 s.", "Our DFT code, HSE06 single point with band energies (30 atoms, 30 k-points, bands at 2 k-points): 4.3 min on 16 vCPUs (AMD EPYC).", "Our DFT code, r²SCAN single point with band energies (30 atoms, 60 k-points, bands at 4 k-points): 10 s on 16 vCPUs (AMD EPYC).", "Our DFT code, r²SCAN DFPT Γ-point phonons, permittivity and Born charges with their ground state (30 atoms, 36 k-points, further k-points of its own for the field's response): 6 s on one H100 GPU.", "pydefect, finite-size charge corrections, 19 runs: 2 to 4 s each on 4 vCPUs (AMD EPYC), summing to 63 s.", "Its runs, timed or not, include those on the perfect crystal, and any on an element, but not those behind its hull of competing phases."]}}